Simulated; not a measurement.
{"formula": "CaCrO3", "space_group": "C2/c", "property": "magnetic ground state among collinear orders", "method": {"name": "r²SCAN+U (U = 1 eV on Cr)", "program": "dft", "known_error": "On oxides and halides with a U in our tests, it told rightly whether a magnet has a net moment or is an antiferromagnet in 158 of 184, missed measured ordered moments by 0.3 μB on average, and gave an order to 10 of 11 that really have none. Its competing phases and elements may have used any of our builds. Put on one zero, their energies agreed within 0.13 meV per atom in nine of ten, but about one magnetic run in fifty ended in another state."}, "notes": ["The moments are spins alone, and a site's is that within a sphere whose radius is about 0.4 of its atom's shortest bond.", "A label such as O1 counts that element's sites, in the structure's order.", "With a U, an order of the d orbitals can distort a crystal far more than it really does."], "caution": "Some of these results are doubtful; see the notes after them.", "values": {"magnetic_order": "antiferromagnetic", "kind_of_order_is_decided_in_this_method": true, "net_moment_μB_per_formula_unit": 0.0, "site_moments_μB": {"Cr": [1.62, -1.62], "O1": [0.05, -0.05]}, "list_of_orders": [{"order": "the ground state's order (spins opposed in none of the Cr–Cr pairs at 3.67 Å and all at 3.78 Å)", "energy_meV_per_magnetic_atom": -42}, {"order": "spins opposed in none of the Cr–Cr pairs at 3.67 Å and half at 3.78 Å", "energy_meV_per_magnetic_atom": -26}, {"order": "spins opposed in all of the Cr–Cr pairs at 3.67 Å and half at 3.78 Å", "energy_meV_per_magnetic_atom": -4.3}, {"order": "spins opposed in all of the Cr–Cr pairs at 3.67 Å and all at 3.78 Å", "energy_meV_per_magnetic_atom": -3.3}, {"order": "parallel spins", "energy_meV_per_magnetic_atom": 0}]}, "structure": {"cell": {"a": 9.036, "b": 5.354, "c": 5.335, "beta": 125.67}, "sites": [["Ca", "4e", 0, 0.2414, 0.25], ["Cr", "4c", 0.25, 0.25, 0], ["O", "4e", 0, 0.6779, 0.25], ["O", "8f", 0.2105, 0.0032, 0.6979]], "relaxed_in": "r²SCAN+U (U = 1 eV on Cr)", "starting_structure": "a calculated one from the Open Quantum Materials Database"}, "ground_state": {"method": "r²SCAN+U", "program": "dft", "energy_above_hull_meV_per_atom": 56}, "notes_on_the_results": {"notes": ["By their coarse meshes of k-points, the list's energies can be several meV off.", "The crystal's relaxation began in space group R-3c with 10 atoms in the primitive cell, and didn't keep that symmetry.", "Another structure of this formula, one from the Materials Project in space group Pnma, lies 11 meV per atom below the crystal.", "Spins are parallel out to 3.67 Å, and opposed in all of the Cr–Cr pairs at 3.78 Å and in all at 5.25 Å. The spins form alternating (010) layers, 2.7 Å apart. The pairs that O bridges at over 140° are Cr–O–Cr at 3.67 Å (156°), all parallel; and Cr–O–Cr at 3.78 Å (162°), all opposed.", "This is the lowest state found from 20 collinear starts. The list's distances and energies, per Cr, are from rougher runs with fewer k-points, on one structure close to the final one. With the two compared states relaxed and with the full k-points, this state lies 28 meV per Cr below parallel spins. The list leaves out further states, from +1.8 up. In the list, the state at −3.3 is a metal.", "The electrons with a U may settle in several states, and this is the lowest that a search found in this cell. The orbitals with a U have less symmetry than the starting structure, and the atoms were free to follow.", "In our tests on oxides of tetravalent or pentavalent Cr, so narrow a gap in r²SCAN with a U was typically a quarter of HSE06's. So it may be several times too narrow, though the only one that we could set against measurement was too wide."]}}